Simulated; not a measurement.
{"formula": "MnAlF5", "space_group": "C2/c", "property": "electric field gradients and quadrupole couplings", "method": {"name": "r²SCAN+U (U = 1.7 eV on Mn)", "program": "dft", "known_error": "In our tests on 74 crystals, none a known magnet or with a U, 83 quadrupole couplings lay typically 10% from the measured ones, but small ones can be far off, and in four salts with nearly degenerate d orbitals Fe's Mössbauer splittings were mostly 1.6 to 3 times too large."}, "notes": ["The gradients are for atoms at rest. Vzz is the tensor's principal value of largest size. A coupling is the size of eQVzz/h, for the isotope's tabulated quadrupole moment Q (Stone, IAEA, INDC(NDS)-0833, 2021). A site's number counts its element's sites in the structure's order.", "The gradients are those of the magnetic state, whose order, uneven filling of the orbitals or slight distortion can give a site a gradient or an asymmetry that the structure's symmetry forbids. Where it makes a site's atoms differ, the largest is given. An NQR line leaves out the hyperfine field of that order, which would split it.", "The remaining notes are on the crystal's structure and ground state.", "In our tests on five chlorides and bromides, the gap in r²SCAN with a U was up to 1.5 eV too narrow. We have tested no fluoride, whose gap may be several eV too narrow.", "r²SCAN+U can choose the wrong magnetic order, or give one to a crystal that really has none."], "caution": "Some of these results are doubtful; see the notes after them.", "values": {"sites": {"Mn": {"Vzz_1e21_V_per_m2": -5.55, "asymmetry": 0.61, "isotope": "55Mn", "quadrupole_coupling_size_MHz": 44.3, "highest_NQR_line_MHz": 12.5}, "Al": {"Vzz_1e21_V_per_m2": 1.47, "asymmetry": 0.82, "Vzz_axis": "along c (towards a neighbouring F)", "isotope": "27Al", "quadrupole_coupling_size_MHz": 5.22, "highest_NQR_line_MHz": 1.42}, "F1": {"Vzz_1e21_V_per_m2": 10.1, "asymmetry": 0.55}, "F2": {"Vzz_1e21_V_per_m2": -7.29, "asymmetry": 0.78}, "F3": {"Vzz_1e21_V_per_m2": 10.6, "asymmetry": 0.03}}}, "structure": {"cell": {"a": 8.4, "b": 6.174, "c": 7.171, "beta": 115.35}, "sites": [["Mn", "4e", 0, 0.4671, 0.25], ["Al", "4a", 0, 0, 0], ["F", "4e", 0, 0.0544, 0.25], ["F", "8f", 0.015, 0.2905, 0.9776], ["F", "8f", 0.2327, 0.0234, 0.6198]], "relaxed_in": "r²SCAN+U (U = 1.7 eV on Mn)", "starting_structure": "a calculated one from the Open Quantum Materials Database"}, "ground_state": {"method": "r²SCAN+U", "program": "dft", "energy_above_hull_meV_per_atom": 13, "magnetic_order": "antiferromagnetic"}, "notes_on_the_results": {"notes": ["By Löwdin's projections, Al's p orbital along the axis of Vzz holds 0.36 electrons, and the two across it 0.36 each on average. These counts move charge from anions to cations, so they compare only between sites with like neighbours, and to about 0.03 electron. In our tests an imbalance of under 0.2 electron followed the gradient poorly.", "Where the asymmetry is near 1, Vzz's sign and axis say little."]}, "run_times": {"this_property": ["r²SCAN+U single point with electric field gradients (14 atoms, 245 k-points, spin-polarised): 23 s on 16 vCPUs (AMD EPYC).", "r²SCAN+U single point (14 atoms, 245 k-points, spin-polarised): 30 s on 16 vCPUs (AMD EPYC).", "Together these used 14 vCPU-minutes."]}}